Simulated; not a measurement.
{"formula": "BaNiO3", "space_group": "P6_3/mmc", "property": "point defect", "of": {"defect": "F on O's site"}, "method": {"name": "r²SCAN supercell at one k-point, searched from several starting structures in PBEsol, relaxed in VASP, given its energies by single points in our DFT code, corrected for its size, and set against HSE06's band edges", "program": "VASP 6.6.1 for the supercells' structures, with our DFT code for their energies, our DFT code for the band edges and the permittivity, and pydefect 0.10.1 for the correction", "known_error": "Twenty donors' levels were 0.15 eV from measured ones on average, but the seven deeper than 0.1 eV were 0.4 off and the worst 1.4; formation energies were 0.5 eV off for Schottky and Frenkel pairs, nearly all in halides, and a like calculation of neutral oxygen vacancies was 0.8 eV off. All those tests but the oxygen vacancies' had VASP's energies for the supercells, and not our DFT code's. The cells weren't relaxed again in our DFT code, which would usually change the energies only slightly. A capture's relaxation and emission peak are more sensitive to that."}, "notes": ["Charges from +1 to −1 were calculated, in a supercell of 60 atoms whose images lie 9.6 Å apart. There, at one mean-value k-point, away from Γ, VASP relaxed nine defect structures with PBEsol, and then, with r²SCAN, the best at each charge that the defect held. A relaxation stops, often at its first step in the second functional, once it is predicted to gain under 4 meV more in the first or 8 meV in the second, and that gain is counted. One that runs out of steps may have up to 50 meV left. The size correction (after Kumagai and Oba) uses a static permittivity of 12 to 103 by axis.", "The remaining notes are on the crystal's structure and ground state.", "The gap in r²SCAN is typically 20 to 30% too narrow, by our tests."], "caution": "Some of these results are doubtful; see the notes after them.", "values": {"host_band_gap_eV": 3.25, "stable_charges": [1, 0], "further_charges_may_be_stable": true, "transition_levels": [{"charges": "+1/0", "above_valence_band_eV": 1.83, "below_conduction_band_eV": 1.42}], "formation_energy_with_fermi_level_at_valence_band_top_eV": {"+1": -0.88, "0": 0.95}, "formation_energy_with_fermi_level_in_mid_gap_eV": 0.74, "growth_for_these_energies": {"favours_the_defect": "most", "chemical_potentials_from_elements_at_0_K_eV": {"F": -3.65, "O": -1.1}, "in_equilibrium_with": ["solid BaF₂ from the Materials Project", "solid NiO from the Materials Project"]}, "unpaired_electrons": {"+1": 0, "0": 1}, "capture_of_a_carrier": {"charge_before": 0, "captures": "hole", "zero_phonon_line_eV": 1.83, "relaxation_energy_eV": null, "mean_phonon_energy_meV": null, "huang_rhys_factor": null, "classical_barrier_to_nonradiative_capture_eV": null, "emission_peak_if_radiative_eV": null, "emission_width_at_300_K_eV": null}}, "structure": {"cell": {"a": 5.65, "c": 4.779}, "sites": [["Ba", "2c", "1/3", "2/3", 0.25], ["Ni", "2a", 0, 0, 0], ["O", "6h", 0.8533, 0.7066, 0.25]], "relaxed_in": "r²SCAN", "starting_structure": "a measured one from the Crystallography Open Database"}, "ground_state": {"method": "r²SCAN", "program": "our DFT code", "energy_above_hull_meV_per_atom": 0, "magnetic_order": "none"}, "notes_on_the_results": {"notes": ["Aligned by the mean electrostatic potential, HSE06's valence-band top lies 1.19 eV below r²SCAN's, and its conduction-band bottom 0.45 eV above r²SCAN's, whose gap is 1.61 eV with the supercell's settings. Unless it is said below, a deep level stays put while those edges move, so its depth changes by that edge's shift.", "The formation energies and levels are from single points in our DFT code with r²SCAN, at the same k-point, on the structures that VASP relaxed: the perfect cell's and the defect's at charges of +1, 0 and −1. The elements' energies are our DFT code's too, as the chemical potentials are. The structures, the spins, the orbitals that decide which states count and the relaxation that follows a capture are VASP's. So are r²SCAN's own gap and band edges above.", "At a charge of +1, it has 2 Ni at 2.01 Å and 2 Ba at 2.89 Å, where O had 2 Ni at 1.87 Å and 2 Ba at 2.83 Å. At a charge of 0, with one unpaired electron and 73% of the atoms' spin on one Ni, it has 2 Ni at 2.01 to 2.27 Å and 4 Ba at 2.83 to 2.95 Å, where O had 2 Ni at 1.87 Å and 4 Ba at 2.83 to 3.01 Å, and lies 0.3 Å off the site. At a charge of −1, with two unpaired electrons and 73% of the atoms' spin on two Ni, it has 2 Ni at 2.28 Å and 4 Ba at 2.79 to 2.82 Å, where O had 2 Ni at 1.87 Å and 3 Ba at 2.83 to 3.01 Å, and lies 0.4 Å off the site.", "At a charge of 0 the defect can capture a hole from the valence-band top, which frees 1.83 eV. The energy that the atoms then give to phonons is uncertain, since before they move the captured carrier may lie partly in a band, so it isn't given, and nor is what follows from it. Any error in HSE06's gap passes into these energies.", "At a charge of −1, but for the move of the conduction-band bottom to HSE06's, electrons are bound hardly more deeply than in the perfect crystal, if at all, and may lie on the host. So that charge isn't counted. Whether a charge more negative than 0 is stable isn't known, since that turns on an energy that this method can't give.", "These numbers aren't settled, and are only for information. With the Fermi level at the valence-band top, the formation energy came out at 3.08 eV at a charge of −1. Counted from the valence-band top, the runs put the level (0/−1) at 2.13 eV.", "F₂ and O₂ are taken as no richer than at 1000 K and 1 bar, and all else is at 0 K. With the Fermi level less than 0.88 eV above the valence-band top its energy is below zero, so it would form until it had pushed the Fermi level back.", "Each charge's spin was chosen in PBEsol, at a k-point that splits degenerate levels, so a higher one may be the true one. Only the nearest neighbours are listed, so longer bonds may be left out. The host's Ni may turn high-spin beside a defect, which wasn't sought, so lower states may have been missed. In such a compound of Ni, HSE06's gap may be too wide as well as too narrow, and the levels' depths err with it. The edges' error also passes into the formation energies of charged states, and of those with a shallow or localised carrier."]}, "run_times": {"this_property": ["Our DFT code, r²SCAN single point, 5 runs: from 6 s (10 atoms, 80 k-points) to 89 s (60 atoms, 1 k-point, spin-polarised, charged cell) on 4 vCPUs, summing to 4.2 min.", "Our DFT code, HSE06 single point with band energies (10 atoms, 80 k-points, bands at 2 k-points): 32 s on 16 vCPUs (AMD EPYC).", "Our DFT code, r²SCAN single point with band energies (10 atoms, 150 k-points, bands at 4 k-points): 6 s on 4 vCPUs (AMD EPYC).", "Our DFT code, r²SCAN DFPT Γ-point phonons, permittivity and Born charges with their ground state (10 atoms, 150 k-points, further k-points of its own for the field's response): 18 s on 16 vCPUs (AMD EPYC).", "Our DFT code, r²SCAN DFPT Γ-point phonons with their ground state (10 atoms, 576 k-points): 37 s on 16 vCPUs (AMD EPYC).", "pydefect, finite-size charge corrections, 10 runs: 2 to 4 s each on 4 vCPUs (AMD EPYC), summing to 30 s.", "Its runs, timed or not, include those on the perfect crystal, and any on an element, but not those behind its hull of competing phases."]}}